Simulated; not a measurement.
{"fragment": "CH2C(O)CHNC", "formula": "C4H3NO", "face": "Cu(111)", "about": "Part of a network of reactions for the thermal atomic layer deposition of Cu on itself. The slab was cut from the crystal at rev-vdW-DF2's lattice (a = 3.608 Å), and is 6.2 Å thick, with its lowest 50% of atoms held. In rev-vdW-DF2's tests of this slab with Cl, CO and an adatom, a finer k-mesh than the energies' moved an energy of adsorption by up to 0.02 eV (1.4%), a wider cell (where the site was the same) by 0.03 eV (2.2%), and more held layers by 0.04 eV (3.0%), where the percentages are of those energies' mean size.", "method": "Plane-wave PAW DFT. rev-vdW-DF2 made the structures and vibrations, from starts that learned potentials proposed, and r²SCAN+rVV10, optB88-vdW and RPBE are single points on those structures. optB88-vdW is close kin to rev-vdW-DF2, so their agreement shows little, and RPBE has no dispersion, so it binds large fragments too weakly. A star marks what is adsorbed. Each fragment is alone in its cell on a clean face, where a film that grows is crowded and rough. Energies are electronic, with no zero-point energy unless they say so. The slab is Cu64, with its lowest 32 atoms held, in a cell of 0.90 nm² by 22.5 Å, with a dipole correction. Its k-mesh is 2×2 shifted for structures and 4×4 shifted for energies, which are extrapolated from a Gaussian smearing of 0.2 eV. Each energy had a search for lower electronic states. rev-vdW-DF2's also tested for a magnet, and the other methods have spin only where it found one. Free molecules and solids were relaxed in rev-vdW-DF2 too, in cells and meshes of their own, and each method has one cutoff for them and the slab. Atoms count as bonded within 1.22 times the sum of their covalent radii plus 0.1 Å, and hollows of different stacking aren't told apart. Wavenumbers are with the slab held still, so by the reduced mass the stretch of a bond to one of its atoms is too low, by up to about half where that atom is much the lighter.", "search": "The learned potential PET-MAD relaxed 112 starts, which were made by docking it at random sites. It then tried 96 changes to the lowest. Another learned potential relaxed 144 more starts. DFT relaxed 5 of the proposed structures.", "known_errors": ["Against 9 binding energies of H, O and small molecules on Ru, Rh and Ir, derived from measurements, the mean absolute error was 0.33 eV (29% of the mean size) in rev-vdW-DF2, 0.49 (43%) in r²SCAN+rVV10, 0.33 (29%) in optB88-vdW and 0.29 (25%) in RPBE. In rev-vdW-DF2, all of them were too strong. RPBE's error is mostly that of NH₃ and two alkanes, which it binds too weakly or not at all. In rev-vdW-DF2, 7 differences between them of over 0.2 eV (0.61 on average) were 25% off, and 100% had the right sign. So rev-vdW-DF2 missed our pass mark (0.2 eV and 25%, with differences under 50% off and 85% right in sign). Trends between faces are barely tested. No measured case had a halogen, a precursor or a large ligand, or was on Mo or a compound.", "A random 75 early fragments were searched again, about three times as hard and from another seed. In rev-vdW-DF2 that found a state over 0.1 eV lower (3% of a mean formation energy) in 6 of them, by at most 0.8 eV. The larger ones among them had had about 50 to 65 starts on PET-MAD, where later ones have 112."], "formation_energy_eV": {"reaction": "4 CH4(g) + NH3(g) + H2O(g) → CH2C(O)CHNC* + 9 H2(g)", "rev-vdW-DF2": 7.19, "r²SCAN+rVV10": 7.51, "optB88-vdW": 7.05, "RPBE": 9.2, "range": "2.15 eV, 28% of their mean size (0.46 eV without RPBE)", "signs": "agree"}, "in_rev-vdW-DF2": {"bonded": "C to 3 Cu; C to 1 Cu (×2); O to 2 Cu", "bonds_to_the_slab_Å": {"C1–Cu(s)": [1.91, 2.15, 2.32], "C5–Cu(s)": [2.31], "C6–Cu(s)": [2.19], "O9–Cu(s)": [2.03, 2.1]}, "own_bonds_Å": {"C1–N2": 1.22, "N2–C3": 1.35, "C3–H4": 1.09, "C3–C5": 1.42, "C5–C6": 1.45, "C6–H7": 1.1, "C6–H8": 1.09, "C5–O9": 1.33}, "bader_charge_e": -1.05, "bader_charges_e": {"C1": 0.45, "N2": -1.35, "C3": 0.43, "H4": 0.07, "C5": 0.58, "C6": -0.21, "H7": 0.05, "H8": 0.03, "O9": -1.1}, "work_function_eV": {"clean": 5.02, "with_it": 4.58}, "d_band_centre_of_the_bonded_atoms_when_clean_eV": -2.44, "largest_move_of_a_slab_atom_Å": 0.18, "wavenumbers_cm-1": "84 93 126 157 214 231 247 299 376 408 457 567 592 640 682 879 911 996 1126 1195 1284 1355 1401 1774 2938 3059 3124", "poses_and_their_eV_above_it_on_the_structures_mesh": [["C to 3 Cu; C to 1 Cu (×2); O to 2 Cu", 0.0], ["C to 3 Cu; C to 1 Cu; O to 2 Cu", 0.07], ["C to 3 Cu; C to 1 Cu (×2); O to 1 Cu", 0.13], ["C to 3 Cu; C to 1 Cu (×3); O to 2 Cu", 0.14]], "structure_Å": "C1 0.00 0.00 1.55; N2 -0.83 -0.25 2.40; C3 -1.90 -1.01 2.72; H4 -2.67 -0.60 3.37; C5 -2.01 -2.29 2.12; C6 -3.27 -3.01 2.06; H7 -3.17 -4.08 2.31; H8 -4.11 -2.54 2.58; O9 -0.92 -2.85 1.60; Cu(s) -0.01 -1.77 0.05; Cu(s) -1.34 0.51 -0.05; Cu(s) 1.24 0.48 0.18; Cu(s) -2.74 -1.72 0.01; Cu(s) -3.88 -3.90 0.15; Cu(s) -1.28 -4.05 -0.01"}, "run_times": ["a search for a fragment's poses with the learned potential PET-MAD (73 atoms): 537 s on 16 vCPUs (Intel Xeon).", "relaxations with a learned potential, and not DFT (73 atoms): 25 s on one shared H100.", "rev-vdW-DF2 relaxation of a slab, 6 runs (64 to 73 atoms): 33 to 295 s each on 16 vCPUs (AMD EPYC, Intel Xeon).", "rev-vdW-DF2 single point on a slab, with a search for lower electronic states, 4 runs (64 to 73 atoms): 61 to 818 s each on 16 vCPUs (AMD EPYC, Intel Xeon).", "r²SCAN+rVV10 single point on a slab, with a search for lower electronic states, 2 runs (64 to 73 atoms): 156 to 641 s each on 16 vCPUs (AMD EPYC, Intel Xeon).", "optB88-vdW single point on a slab, with a search for lower electronic states, 2 runs (64 to 73 atoms): 51 to 70 s each on 16 vCPUs (AMD EPYC).", "RPBE single point on a slab, with a search for lower electronic states, 2 runs (64 to 73 atoms): 42 to 200 s each on 16 vCPUs (AMD EPYC, Intel Xeon).", "rev-vdW-DF2 force constants of an adsorbate by finite differences in the DFT code, 2 runs (73 atoms): 459 to 1,445 s each on 16 vCPUs (AMD EPYC, Intel Xeon)."]}